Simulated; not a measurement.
{"formula": "Sr4Fe3ReO12", "space_group": "Im-3m", "property": "effective masses", "method": {"name": "r²SCAN+U without spin–orbit coupling or phonons, as the bare bands' conductivity masses, averaged over each edge's carriers at 300 K", "program": "The DFT code and BoltzTraP2 26.3.1"}, "notes": ["The distance to the next band is the least at one k-point, among the states within 0.1 eV of the edge.", "Spin–orbit coupling on its heavy atoms can change the masses markedly.", "The moments are held in their order, which a real crystal may have lost at 300 K. Another order, even of nearly the same energy, can halve or double a heavy mass.", "The calculated cell is nearly 8 copies of a smaller one. That folds the bands, so the next band can be the same one, brought from another wavevector.", "These masses can depend strongly on the U, and with the same U two codes differed by a quarter in one of our tests. Real carriers in such a crystal may hop as small polarons, which are left out.", "The remaining notes are on the crystal's structure and ground state.", "In our tests on oxides, the gap in r²SCAN with a U missed measured ones by 0.5 eV on average, and was about as often too wide as too narrow.", "With spin–orbit coupling a gap in r²SCAN+U is usually too narrow, so it needn't be nearer the real one than the gap without.", "r²SCAN+U can choose the wrong magnetic order, or give one to a crystal that really has none."], "caution": "Some of these results are doubtful; see the notes after them.", "values": {"electron_mass_mₑ": 5.8, "electron_density_of_states_mass_mₑ": 11, "effective_density_of_conduction_states_at_300_K_per_cm3": 8.6e+20, "distance_to_the_next_conduction_band_of_its_spin_eV": 0.0, "hole_mass_mₑ": 0.72, "hole_density_of_states_mass_mₑ": 2.5, "effective_density_of_valence_states_at_300_K_per_cm3": 1e+20, "distance_to_the_next_valence_band_of_its_spin_eV": 0.0}, "structure": {"cell": {"a": 7.89}, "sites": [["Sr", "8c", 0.25, 0.25, 0.25], ["Fe", "6b", 0, 0.5, 0.5], ["Re", "2a", 0, 0, 0], ["O", "12d", 0.25, 0, 0.5], ["O", "12e", 0.2357, 0, 0]], "relaxed_in": "r²SCAN+U (U = 2.5 eV on Fe)", "starting_structure": "a calculated one from the Materials Project"}, "ground_state": {"method": "r²SCAN+U", "program": "dft", "energy_above_hull_meV_per_atom": 13, "magnetic_order": "antiferromagnetic"}, "notes_on_the_results": {"notes": ["Three bands of one spin meet at the conduction bottom, to within 5 meV.", "Three bands of one spin meet at the valence top, to within 5 meV.", "The gap of these bands, 0.69 eV, is well under HSE06's, 1.46, but HSE06 can overstate the gaps of such compounds, so either may be the nearer.", "The remaining notes are on the crystal's structure and ground state.", "The ground state's band edges weren't searched for again with spin–orbit coupling, so its gap with that may be too wide."], "on_the_method": {"known_error": "We have no test on magnets or on bands as narrow as its electrons', whose masses depend strongly on the functional and the U, and whose real carriers often hop as small polarons."}}, "run_times": {"this_property": ["r²SCAN+U single point with band energies, 6 runs (40 atoms, 5×5×5 k-mesh, spin-polarised): from 12 s (bands at 10 k-points) to 5.4 min (bands at 320 k-points) on 16 vCPUs, summing to 16 min.", "BoltzTraP2, band interpolation and Boltzmann transport (40 atoms, 18 bands, 279 irreducible k-points): 6 s on 4 vCPUs (AMD EPYC).", "Together these used 4.2 vCPU-hours."]}}